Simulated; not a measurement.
{"formula": "CaCo4Zn8", "space_group": "I4/mmm", "property": "electric field gradients and quadrupole couplings", "method": {"name": "r²SCAN", "program": "dft", "known_error": "In our tests on 74 crystals, none a known magnet or with a U, 83 quadrupole couplings lay typically 10% from the measured ones, but small ones can be far off, and in four salts with nearly degenerate d orbitals Fe's Mössbauer splittings were mostly 1.6 to 3 times too large."}, "notes": ["The gradients are for atoms at rest. Vzz is the tensor's principal value of largest size. A coupling is the size of eQVzz/h, for the isotope's tabulated quadrupole moment Q (Stone, IAEA, INDC(NDS)-0833, 2021). A site's number counts its element's sites in the structure's order.", "The gradients are those of the magnetic state, whose order, uneven filling of the orbitals or slight distortion can give a site a gradient or an asymmetry that the structure's symmetry forbids. Where it makes a site's atoms differ, the largest is given. An NQR line leaves out the hyperfine field of that order, which would split it.", "The remaining notes are on the crystal's structure and ground state.", "r²SCAN puts the magnetic metals Cr, Fe and Co too low in energy beside many of their compounds, so one that has been made can seem unstable, most of all where that element is among its competing phases.", "r²SCAN can give a metal moments that are too large, or that the real one lacks, and can choose the wrong order."], "caution": "Some of these results are doubtful; see the notes after them.", "values": {"sites": {"Ca": {"Vzz_1e21_V_per_m2": 3.05, "asymmetry": 0.0, "isotope": "43Ca", "quadrupole_coupling_size_MHz": 3.01, "highest_NQR_line_MHz": 0.644}, "Co": {"Vzz_1e21_V_per_m2": 2.18, "asymmetry": 0.99, "isotope": "59Co", "quadrupole_coupling_size_MHz": 22.2, "highest_NQR_line_MHz": 4.25}, "Zn1": {"Vzz_1e21_V_per_m2": -7.81, "asymmetry": 0.64, "isotope": "67Zn", "quadrupole_coupling_size_MHz": 23.0, "highest_NQR_line_MHz": 6.47}, "Zn2": {"Vzz_1e21_V_per_m2": -8.08, "asymmetry": 0.56, "isotope": "67Zn", "quadrupole_coupling_size_MHz": 23.8, "highest_NQR_line_MHz": 6.78}}}, "structure": {"cell": {"a": 8.668, "c": 4.882}, "sites": [["Ca", "2a", 0, 0, 0], ["Co", "8f", 0.25, 0.25, 0.25], ["Zn", "8i", 0.3367, 0, 0], ["Zn", "8j", 0.2704, 0.5, 0]], "relaxed_in": "r²SCAN", "starting_structure": "a calculated one from the Alexandria database"}, "ground_state": {"method": "r²SCAN", "program": "dft", "energy_above_hull_meV_per_atom": 29, "magnetic_order": "ferromagnetic"}, "notes_on_the_results": {"notes": ["At Co, a coarser mesh of k-points changes the gradient by 5%.", "By Löwdin's projections, Co's d orbitals hold 7.98 electrons, and dxy + dx²−y² − (dxz + dyz)/2 − dz² is +0.29, with z along the axis of Vzz. These counts move charge from anions to cations, so they compare only between sites with like neighbours, and to about 0.03 electron. A positive imbalance makes Vzz more positive, but uneven p orbitals, which aren't counted, often outweigh it.", "At Ca, Zn1 and Zn2, a coarser mesh of k-points may change the gradient by up to a quarter, or by 0.04 × 10²¹ V/m² where it is small.", "Where the asymmetry is near 1, Vzz's sign and axis say little."]}, "run_times": {"this_property": ["r²SCAN single point with electric field gradients, 2 runs (13 atoms, spin-polarised): 34 s (500 k-points) and 62 s (1,215 k-points) on 16 vCPUs (AMD EPYC).", "r²SCAN single point (13 atoms, 640 k-points, spin-polarised): 39 s on 16 vCPUs (AMD EPYC).", "Together these used 36 vCPU-minutes."]}}